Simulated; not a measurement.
{"formula": "K2Cu4Am4S9", "space_group": "C2/m", "property": "plasma frequency and Fermi velocity", "method": {"name": "r²SCAN", "program": "The DFT code and BoltzTraP2 26.3.1", "known_error": "In our tests on 28 metals, its plasma frequencies missed the measured ones by 13% in the median and were mostly too high, most of all in the magnets Fe and FeSn, at 1.7 and 2.6 times the measured."}, "notes": ["BoltzTraP2 interpolated the bands from 434 irreducible k-points. The sums over the Fermi surface are at 300 K, without spin–orbit coupling. The plasma frequency is Drude's, unscreened. All electrons are taken to have one mean free path λ, which isn't calculated. Correlations that make electrons heavier are left out.", "In reality an actinide's 5f bands are much changed by spin–orbit coupling and by correlation, which are left out, so these figures are only a rough guide wherever those bands reach the Fermi level.", "These are the figures of the magnetic order that is given, and can change much with that order.", "The remaining notes are on the crystal's structure and ground state.", "Nearly all the compounds of Am from which the hull is built are copies of like elements' compounds, so a missing competing phase is likelier than usual.", "A partly filled 5f shell has several states in r²SCAN, and a calculation can end in one that is up to 0.1 eV per atom above the lowest, with another gap and another ranking of the magnetic orders. In our tests against measurement, r²SCAN bound trivalent americium too weakly, by about 0.8 eV for each Am atom, and tetravalent by 0.4. So it can make americium divalent where it really isn't.", "The ground state's moments on americium are the spins alone, without the orbital moments that spin–orbit coupling brings. In trivalent americium, the usual kind, the orbital moment cancels the spin, so americium may really have no moment.", "r²SCAN puts the filled 5f levels of americium too high and the empty ones too low, which can close a gap, and then makes its magnetic order unreliable.", "r²SCAN can give a metal moments that are too large, or that the real one lacks, and can choose the wrong order."], "caution": "The crystal's structure or ground state is in some doubt; see the notes after the results.", "values": {"plasma_frequency_eV": 1.36, "rms_fermi_velocity_1e5_m_per_s": 1.88, "resistivity_times_mean_free_path_1e-16_ohm_m2": 54.9, "lowest_plasma_frequency_eV": 0.83, "highest_plasma_frequency_eV": 1.98, "resistivity_times_mean_free_path_along_best_axis_1e-16_ohm_m2": 29.0, "resistivity_times_mean_free_path_along_worst_axis_1e-16_ohm_m2": 117, "spin_polarisation_of_current_percent": 100}, "structure": {"cell": {"a": 13.894, "b": 4.001, "c": 16.136, "beta": 110.41}, "sites": [["K", "4i", 0.0243, 0, 0.7734], ["Cu", "4i", 0.2492, 0, 0.2281], ["Cu", "4i", 0.4339, 0, 0.5406], ["Am", "4i", 0.235, 0, 0.6045], ["Am", "4i", 0.3456, 0, 0.9498], ["S", "2a", 0, 0, 0], ["S", "4i", 0.133, 0, 0.4254], ["S", "4i", 0.3029, 0, 0.1072], ["S", "4i", 0.3417, 0, 0.779], ["S", "4i", 0.391, 0, 0.3752]], "relaxed_in": "r²SCAN", "starting_structure": "a guess, made by putting other elements into another crystal's structure, with its cell estimated from like compounds, by learned potentials and a fit to DFT's volumes"}, "ground_state": {"method": "r²SCAN", "program": "dft", "energy_above_hull_meV_per_atom": 8, "magnetic_order": "ferromagnetic"}, "notes_on_the_results": {"notes": ["The plasma frequency is 1.98 eV along b, 0.99 along [10−1] and 0.83 at 10° from [101], with a root mean square of 1.36.", "The resistivity times λ is 29.0 × 10⁻¹⁶ Ω m² along b, 85.6 along [10−1] and 117 at 10° from [101], with a harmonic mean of 54.9.", "The mean plasma frequency is 1.36 eV for the majority spin and 0.00 eV for the minority spin, which add in squares. In these sums the two spins have 0.44 and 0.00 states per eV and atom. With one relaxation time, the current's spin polarisation is 100%, in favour of the majority spin.", "The remaining notes are on the crystal's structure and ground state.", "Spin–orbit coupling takes the ground state's density of states at the Fermi level from 0.46 to 0.69 per eV per atom. So large a change may come from a sharp peak, and is then unreliable."]}, "run_times": {"this_property": ["r²SCAN single point with band energies, 8 runs (19 atoms, 216 k-points, spin-polarised): from 2.9 min (bands at 160 k-points) to 7.0 min (bands at 217 k-points) on 16 vCPUs, summing to 37 min.", "BoltzTraP2, band interpolation and Boltzmann transport, 3 runs (19 atoms, 14 bands): from 3 s (64 irreducible k-points) to 4 s (434 irreducible k-points) on 4 vCPUs (AMD EPYC), summing to 10 s.", "Together these used 9.9 vCPU-hours."]}}